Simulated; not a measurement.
{"formula": "LaPdGaN", "space_group": "P4/nmm", "property": "Bader charges", "method": {"name": "r²SCAN, with Bader's analysis of the density", "program": "our DFT code", "known_error": "In our tests on over 100 crystals, our DFT code's and VASP's mean charges of an element differed by 0.01 e in the median, and by about 0.3 e at most, in perchlorates, where our DFT code's match a calculation with all the electrons."}, "notes": ["A Bader charge is not an oxidation state: in a salt it's usually smaller, and in an alloy it also counts how the atoms share the space.", "Our own script averages the atoms' charges, and gives any maximum of the density on a bond between two like atoms of a non-metal or metalloid to those atoms.", "Electrons between the atoms, as in an electride, count as an atom's unless the density has a maximum there."], "values": {"mean_charges_e": {"La": 1.78, "Pd": -0.59, "Ga": 0.55, "N": -1.74}, "mean_basin_volumes_Å3": {"La": 20.8, "Pd": 19.6, "Ga": 13.9, "N": 15.9}}, "structure": {"origin_choice": 2, "cell": {"a": 3.931, "c": 9.102}, "sites": [["La", "2c", 0.25, 0.25, 0.3588], ["Pd", "2a", 0.75, 0.25, 0], ["Ga", "2c", 0.25, 0.25, 0.8321], ["N", "2c", 0.25, 0.25, 0.6178]], "relaxed_in": "r²SCAN", "starting_structure": "a calculated one from the Alexandria database"}, "ground_state": {"method": "r²SCAN", "program": "our DFT code", "energy_above_hull_meV_per_atom": 25, "magnetic_order": "none"}, "run_times": {"this_property": ["Our DFT code, r²SCAN single point with Bader charges (8 atoms, 648 k-points): 22 s on 4 vCPUs (AMD EPYC)."]}}